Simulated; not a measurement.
{"formula": "BaGa2O4", "space_group": "Ama2", "property": "lattice thermal conductivity", "of": {"temperature_K": 300}, "method": {"name": "the phonons' Boltzmann equation with three-phonon, four-phonon and isotope scattering, and wave-like tunnelling between branches, on forces from r²SCAN", "program": "The DFT code, phono3py 4.13 and FourPhonon 1.3, with our own scripts for the force constants", "known_error": "In our test of r²SCAN near 300 K on 7 crystals with such strongly damped phonons, it was typically a factor of 1.4 from the measured value, and mostly too low."}, "notes": ["The crystal is taken as perfectly ordered, and any mixing of its elements on one kind of site, as in a solid solution, would usually lower the conductivity, and greatly if their masses differ widely.", "The conductivity is a mean over directions, for the perfect lattice as it is at 0 K, whether or not that survives to this temperature.", "The force constants were fitted to the forces in 100 randomly displaced supercells, with Born charges found by perturbation theory with r²SCAN.", "The strongest bonds set the cubic forces' share, which says little of a loosely held atom.", "The carriers' medians are weighted by the heat that each mode carries, and that of the free path needn't be the product of the other two. These medians follow whichever modes still carry the heat, so more scattering can raise them.", "Branches are counted from the lowest at each wavevector.", "The phonons' mesh has 450 wavevectors, and a listed mode's share of the heat is that of all its equivalent wavevectors together. The modes nearest Γ also stand for the longer waves that the mesh misses, so their shares, and those of the lowest frequencies, depend on the mesh. The four-phonon rates are sampled at random, so the lifetime and share of a mode that is scattered mostly that way can be far off.", "Tunnelling between branches is in the conductivity, and is left out of the shares of the heat and of the medians.", "An element's sites are numbered in the order in which the structure lists them.", "Wavevectors q are in the reciprocal axes of the conventional cell.", "The remaining notes are on the crystal's structure and ground state.", "The gap in r²SCAN is typically 20 to 30% too narrow, by our tests."], "caution": "Some of these results are doubtful; see the notes after them.", "structure": {"cell": {"a": 8.887, "b": 9.323, "c": 5.334}, "sites": [["Ba", "4b", 0.25, 0.0035, 0], ["Ga", "8c", 0.053, 0.3276, 0.0229], ["O", "4a", 0, 0, 0.6642], ["O", "4b", 0.25, 0.3007, 0.1188], ["O", "8c", 0.0398, 0.3248, 0.6795]], "relaxed_in": "r²SCAN", "starting_structure": "a calculated one from the Open Quantum Materials Database"}, "values": {"conductivity_W_per_m_K": 1.2, "conductivity_by_axis_W_per_m_K": {"a": 1.4, "b": 1.1, "c": 1.1}, "isotopically_pure_conductivity_W_per_m_K": 1.2, "conductivity_in_100_nm_grains_W_per_m_K": 1.1, "conductivity_by_axis_within_one_100_nm_grain_W_per_m_K": {"a": 1.3, "b": 1.1, "c": 0.97}, "frequency_below_which_heat_is_carried_in_100_nm_grains_cm-1": {"50%": 70, "90%": 306}, "percent_of_heat_by_the_lowest_three_branches_in_100_nm_grains": 45, "lattice_thermal_diffusivity_mm2_per_s": 0.58, "isochoric_heat_capacity_MJ_per_m3_K": 2.05, "heat_carriers": {"median_free_path_nm": 2.3, "median_speed_km_per_s": 2.0, "median_lifetime_ps": 1.4, "percent_of_heat_capacity_that_carries_half_the_heat": 3.0}, "frequency_below_which_heat_is_carried_cm-1": {"50%": 63, "90%": 287}, "percent_of_heat_by_frequency_cm-1": {"0 to 50": 39, "50 to 100": 24, "100 to 150": 9, "150 to 200": 7, "200 to 250": 8, "250 to 300": 3, "300 to 350": 2, "350 to 400": 1, "400 to 450": 0, "450 to 500": 2, "over 500": 5}, "percent_of_heat_by_branch": {"1": 16, "2": 21, "3": 12, "4": 6, "5": 4, "6": 3, "7 to 42": 38}, "modes_that_carry_the_most_heat": [{"branch": 3, "at": "q = (0, 0, 1/9)", "equivalent_wavevectors": 2, "frequency_cm-1": 35, "speed_km_per_s": 4.9, "lifetime_ps": 7.7, "percent_of_heat": 3.6}, {"branch": 1, "at": "q = (0, 1/5, 1/9)", "equivalent_wavevectors": 4, "frequency_cm-1": 24, "speed_km_per_s": 2.7, "lifetime_ps": 11, "percent_of_heat": 2.8}, {"branch": 2, "at": "q = (1/5, 1/5, 1/9)", "equivalent_wavevectors": 8, "frequency_cm-1": 31, "speed_km_per_s": 2.5, "lifetime_ps": 6.3, "percent_of_heat": 2.5}, {"branch": 1, "at": "q = (0, 0, 1/9)", "equivalent_wavevectors": 2, "frequency_cm-1": 15, "speed_km_per_s": 2.1, "lifetime_ps": 24, "percent_of_heat": 2.0}, {"branch": 3, "at": "q = (0, 1/5, 1/9)", "equivalent_wavevectors": 4, "frequency_cm-1": 50, "speed_km_per_s": 4.6, "lifetime_ps": 2.7, "percent_of_heat": 1.9}, {"branch": 2, "at": "q = (0, 1/5, 0)", "equivalent_wavevectors": 2, "frequency_cm-1": 21, "speed_km_per_s": 2.8, "lifetime_ps": 12, "percent_of_heat": 1.9}, {"branch": 1, "at": "q = (1/5, 0, 1/9)", "equivalent_wavevectors": 4, "frequency_cm-1": 26, "speed_km_per_s": 2.4, "lifetime_ps": 8.6, "percent_of_heat": 1.7}, {"branch": 2, "at": "q = (1/5, 1/5, 0)", "equivalent_wavevectors": 4, "frequency_cm-1": 27, "speed_km_per_s": 2.4, "lifetime_ps": 7.9, "percent_of_heat": 1.6}], "heat_capacity_weighted_anharmonic_linewidth_percent_of_frequency": 6.5, "cubic_forces_at_classical_thermal_displacements_percent_of_harmonic": 18, "four_phonon_percent_of_heat_carrying_phonons_scattering": 29, "tunnelling_percent_of_conductivity": 37}, "ground_state": {"method": "r²SCAN", "program": "dft", "energy_above_hull_meV_per_atom": 11, "magnetic_order": "none"}, "notes_on_the_results": {"notes": ["The conductivity would be 35% higher without four-phonon scattering, and unchanged in the relaxation-time approximation.", "Our own correction for the longest sound waves, which phono3py's mesh samples poorly, gives 7% of the conductivity.", "The grains' walls are taken to scatter every phonon. The conductivity in grains includes 0.44 W/(m K) of tunnelling, which was calculated again with the walls' scattering added to the modes' widths. The values by axis within one grain include tunnelling.", "Tunnelling isn't calculated again for the mean values without four-phonon scattering and with one isotope of each element, but is held at 0.44 W/(m K).", "By the fitted force constants, the lowest optical mode at Γ is 32 cm⁻¹, with 51% of its kinetic energy on O (38% on O3 and 13% on O1) and 39% on Ga; and the lowest mode of the waves that double the cell, at q = (1/2, 1/2, 1/2), is 35 cm⁻¹, with 38% of its kinetic energy on O (17% on O2 and 13% on O3), 35% on Ga and 27% on Ba. Under 40 cm⁻¹ the fit can be off by tens of cm⁻¹, and can hide a weak instability. A mode can be low because its atoms are heavy, so these shares needn't show which atom is held most loosely.", "At 300 K its phonons are strongly damped. Heat then also shifts their frequencies, which is left out, and can change the value by a third or more.", "A separate calculation of its harmonic spectrum, by frozen waves, found no imaginary mode at its own wavevectors.", "The remaining notes are on the crystal's structure and ground state.", "The crystal lies 11 meV per atom above another structure of this formula, one built by analogy with a form of BaFe₂O₄, in space group Cmc2_1."]}, "run_times": {"this_property": ["Drawing of randomly displaced supercells: 2 s on 4 vCPUs (Intel Xeon).", "r²SCAN single point, 80 runs: from 6 s (56 atoms, 6 k-points) to 18 s (70 atoms, 6 k-points) on 16 vCPUs (AMD EPYC), summing to 15 min.", "r²SCAN single point, 24 runs: from 16 s (42 atoms, 6 k-points) to 30 s (70 atoms, 3 k-points) on 4 vCPUs (AMD EPYC), summing to 8.9 min.", "r²SCAN DFPT permittivity and Born charges with their ground state (14 atoms, 48 k-points, further k-points of its own for the field's response): 17 s on 16 vCPUs (AMD EPYC).", "phono3py and FourPhonon, phonon Boltzmann transport with three-phonon scattering and randomly sampled four-phonon processes, after a fit of force constants to given forces (14 atoms, 450 three-phonon q-points): 3.4 min on 16 vCPUs (AMD EPYC).", "Together these used 5.5 vCPU-hours."]}}